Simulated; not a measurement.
{"formula": "BaSc2O4", "space_group": "Fd-3m", "property": "Bader charges", "method": {"name": "r²SCAN, with Bader's analysis of the density", "program": "our DFT code", "known_error": "In our tests on over 100 crystals, our DFT code's and VASP's mean charges of an element differed by 0.01 e in the median, and by about 0.3 e at most, in perchlorates, where our DFT code's match a calculation with all the electrons."}, "notes": ["A Bader charge is not an oxidation state: in a salt it's usually smaller, and in an alloy it also counts how the atoms share the space.", "Our own script averages the atoms' charges, and gives any maximum of the density on a bond between two like atoms of a non-metal or metalloid to those atoms.", "The remaining notes are on the crystal's structure and ground state.", "The gap in r²SCAN is typically 20 to 30% too narrow, by our tests."], "caution": "The crystal's structure or ground state is in some doubt; see the notes after the results.", "structure": {"origin_choice": 2, "cell": {"a": 9.443}, "sites": [["Ba", "8a", 0.125, 0.125, 0.125], ["Sc", "16d", 0.5, 0.5, 0.5], ["O", "32e", 0.2736, 0.2736, 0.2736]], "relaxed_in": "r²SCAN", "starting_structure": "a guess, made by putting other elements into a known structure and scaling its cell"}, "values": {"mean_charges_e": {"Ba": 1.51, "Sc": 2.09, "O": -1.42}, "mean_basin_volumes_Å3": {"Ba": 25.5, "Sc": 9.0, "O": 15.5}}, "ground_state": {"method": "r²SCAN", "program": "our DFT code", "energy_above_hull_meV_per_atom": 116, "magnetic_order": "none"}, "notes_on_the_results": {"notes": ["The remaining notes are on the crystal's structure and ground state.", "The crystal lies 116 meV per atom above another structure of this formula, a measured one (COD 1001251) in space group C2/c."]}, "run_times": {"this_property": ["Our DFT code, r²SCAN single point with Bader charges (14 atoms, 6×6×6 k-mesh): 9 s on 4 vCPUs (AMD EPYC)."]}}